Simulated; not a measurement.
{"formula": "CdTe", "space_group": "P6_3mc", "property": "band gap under pressure", "method": {"name": "r²SCAN+rVV10, from cells of slightly less and more volume with the shape and atoms relaxed, at 0 K", "program": "dft", "known_error": "In our tests of r²SCAN on nine mostly stiff crystals without moments, the gap's dE/d ln V was on average 1.0 eV from the measured one and its dE/dP 7 meV per GPa, though a soft crystal's error per GPa can be many times that."}, "notes": ["The slopes leave out spin–orbit coupling, which can change them.", "The remaining notes are on the crystal's structure and ground state.", "The gap in r²SCAN+rVV10 is typically 20 to 30% too narrow, by our tests.", "With spin–orbit coupling a gap in r²SCAN+rVV10 is usually too narrow, so it needn't be nearer the real one than the gap without."], "structure": {"cell": {"a": 4.605, "c": 7.55}, "sites": [["Cd", "2b", "1/3", "2/3", 0], ["Te", "2b", "1/3", "2/3", 0.3742]], "relaxed_in": "r²SCAN+rVV10", "starting_structure": "a calculated one from the Materials Project"}, "values": {"gap_slope_with_pressure_meV_per_GPa": 76.4, "gap_slope_with_log_volume_eV": -3.24, "least_direct_gap_slope_with_log_volume_eV": -3.24, "hydrostatic_bulk_modulus_GPa": 42.3}, "measured": ["Measured on CdTe (zincblende, F-43m): bulk modulus 42 GPa.", "Measured on CdTe (zincblende, F-43m): bulk modulus 42.4 GPa.", "Measured on CdTe (F-43m): pressure slope of the gap 80 meV/GPa (direct).", "Measured on CdTe (F-43m): pressure slope of the gap 78 meV/GPa (absorption).", "Measured on CdTe (F-43m): pressure slope of the gap 80 meV/GPa."], "ground_state": {"method": "r²SCAN+rVV10", "program": "dft", "energy_above_hull_meV_per_atom": 0, "band_gap_eV": 1.23, "band_gap_with_spin_orbit_eV": 0.97, "magnetic_order": "none"}, "notes_on_the_results": {"notes": ["With 2% less and more volume (steps of 0.02 in ln V), and the shape and atoms relaxed, the pressure changes by +0.89 and −0.81 GPa, which is a bulk modulus of 42.3 GPa. Each 1% of volume changes a by 0.35% and c by 0.31%.", "The r²SCAN+rVV10 gap changes by +65 meV when squeezed and by −64 meV when stretched, so dE/d ln V is −3.24 eV and dE/dP is 76.4 meV per GPa.", "The gap stays direct, so the least direct gap has nearly the same slope."]}, "run_times": {"this_property": ["r²SCAN+rVV10 relaxation in a fixed cell, 5 runs (4 atoms, 320 k-points): from 9 s (1 step) to 19 s (3 steps) on 4 vCPUs (AMD EPYC), summing to 72 s.", "r²SCAN+rVV10 single point with band energies, 3 runs (4 atoms, 75 k-points, bands at 39 k-points): 5 s each on 4 vCPUs (AMD EPYC), summing to 15 s.", "Together these used 5.8 vCPU-minutes."]}}